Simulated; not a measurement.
{"formula": "CdZnTe2", "space_group": "Cm", "property": "point defect", "of": {"defect": "In on Cd's site", "site": ["Cd", "2a", 0, 0, 0]}, "method": {"name": "HSE06 supercell at one k-point, with the atoms held where r²SCAN+rVV10 left them after a search in PBEsol, and corrected for its size", "program": "VASP 6.6.1, with our DFT code for the band gap and the permittivities, and pydefect 0.10.1 for the correction", "known_error": "Twenty donors' levels were 0.13 eV from measured ones on average, but the eight deeper than 0.1 eV were 0.3 off and the worst 1.2."}, "notes": ["Only the nearest neighbours are listed, so longer bonds may be left out.", "The remaining notes are on the crystal's structure and ground state.", "The gap in r²SCAN+rVV10 is typically 20 to 30% too narrow, by our tests.", "With spin–orbit coupling a gap in r²SCAN+rVV10 is usually too narrow, so it needn't be nearer the real one than the gap without."], "caution": "Some of these results are doubtful; see the notes after them.", "structure": {"cell": {"a": 14.74, "b": 4.433, "c": 7.747, "beta": 99.74}, "sites": [["Cd", "2a", 0, 0, 0], ["Cd", "2a", 0.2449, 0, 0.7371], ["Zn", "2a", 0.4938, 0, 0.4858], ["Zn", "2a", 0.7488, 0, 0.2468], ["Te", "2a", 0.1938, 0, 0.0712], ["Te", "2a", 0.4383, 0, 0.7911], ["Te", "2a", 0.6753, 0, 0.5347], ["Te", "2a", 0.9306, 0, 0.3174]], "relaxed_in": "r²SCAN+rVV10", "starting_structure": "a calculated one from the Alexandria database"}, "values": {"host_band_gap_eV": 1.83, "stable_charges": [1, -1], "further_charges_may_be_stable": true, "transition_levels": [{"charges": "+1/-1", "above_valence_band_eV": 1.79, "below_conduction_band_eV": 0.04}]}, "ground_state": {"method": "r²SCAN+rVV10", "program": "our DFT code", "energy_above_hull_meV_per_atom": 8, "magnetic_order": "none"}, "notes_on_the_results": {"notes": ["Charges from +1 to −1 were calculated, in a supercell of 48 atoms whose images lie 11.8 Å apart. There, at one mean-value k-point, away from Γ, VASP relaxed ten defect structures with PBEsol, and then, with r²SCAN+rVV10, the best at each charge that the defect held. A relaxation stops, often at its first step in the second functional, once it is predicted to gain under 4 meV more in the first or 8 meV in the second, and that gain is counted. One that runs out of steps may have up to 50 meV left. The size correction (after Kumagai and Oba) uses a static permittivity of 10.5 to 10.6 by axis. Of two sites it is on the one that is lowest at a charge of +1, by 0.00 eV in PBEsol. Its other charges were started only there, and on another site its levels may differ.", "VASP then ran HSE06 on four of the defect's structures and on the perfect cell, with the atoms held. Those are the states that were stable in r²SCAN or might become so, and the hybrid hasn't tested any other charge. The valence-band top is the perfect cell's highest level, moved by r²SCAN's step from its k-point to the true top, and the gap of 1.8 eV is HSE06's by our DFT code. These values leave out spin–orbit coupling, which narrows the ground state's gap by 0.25 eV.", "As the Fermi level rises through the gap, the defect's charge goes from +1 to −1. (+1/−1) lies 1.79 eV above the valence-band top and 0.04 eV below the conduction-band bottom. It takes more than one electron at once, but there the charge 0 lies 0.00 eV higher, so near that a negative U isn't shown.", "Counting from the valence-band top, the study from r²SCAN+rVV10's energies, in the same gap, has (+1/0) at 1.58 eV; (0/−1) unsettled at 1.75 eV. That study's energy at a charge of 0 isn't plain r²SCAN's, whose self-interaction tends to spread a carrier. The trapped electron's energy is taken from its orbital, as calculated in the same structure without that carrier. Not all of that study's levels are settled.", "At a charge of +1, it has 4 Te at 2.81 to 2.83 Å, where Cd had 4 Te at 2.81 Å. At a charge of −1, it has 3 Te at 2.99 Å, 2 Zn at 3.12 to 3.21 Å and 1 Cd at 3.20 Å, where Cd had 4 Te at 2.81 Å (of which 1 Te is now 4.15 Å away), and lies 1.8 Å off the site.", "The level (+1/−1) lies so near the conduction-band bottom that the charge −1 may not be stable.", "Another form of this crystal is 4 meV per atom lower, so this one may be unstable to a distortion that this supercell can't hold."]}, "run_times": {"this_property": ["Our DFT code, r²SCAN single point, 2 runs (8 atoms): 8 s (36 k-points) and 20 s (160 k-points) on 4 vCPUs (AMD EPYC).", "Our DFT code, r²SCAN single point with band energies, 3 runs (8 atoms): from 9 s (36 k-points, bands at 11 k-points) to 29 s (36 k-points, bands at 100 k-points) on 4 vCPUs (AMD EPYC), summing to 56 s.", "Our DFT code, HSE06 single point (8 atoms, 72 k-points): 2.2 min on 16 vCPUs (AMD EPYC).", "Our DFT code, r²SCAN DFPT Γ-point phonons, permittivity and Born charges with their ground state (8 atoms, 96 k-points, 432-point k-mesh for the density and further k-points of its own for the field's response): 3.7 min on 16 vCPUs (AMD EPYC).", "pydefect, finite-size charge corrections, 19 runs: 2 to 4 s each on 4 vCPUs, summing to 51 s.", "Its runs, timed or not, include those on the perfect crystal, and the semilocal search for the defect's structures."]}}